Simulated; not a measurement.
{"formula": "Lu2Mo3O12", "space_group": "Pbcn", "property": "point defect", "of": {"defect": "O vacancy", "site": ["O", "8d", 0.2364, 0.3216, 0.4826]}, "method": {"name": "HSE06 supercell at one k-point, with the atoms held where r²SCAN left them after a search in PBEsol, and corrected for its size", "program": "VASP 6.6.1, with our DFT code for the band gap and the permittivities, and pydefect 0.10.1 for the correction", "known_error": "Seven anion vacancies' levels were 0.5 eV from measured ones on average."}, "notes": ["The remaining notes are on the crystal's structure and ground state.", "In a wide-gap oxide of Ti, V, Nb, Ta, Mo or W, the gap in r²SCAN is typically 0 to 15% below the measured edge of absorption, by our tests."], "caution": "Some of these results are doubtful; see the notes after them.", "values": {"stable_charges": null, "transition_levels": null}, "structure": {"cell": {"a": 13.753, "b": 9.877, "c": 9.982}, "sites": [["Lu", "8d", 0.1183, 0.2492, 0.0338], ["Mo", "4c", 0, 0.974, 0.25], ["Mo", "8d", 0.1439, 0.3939, 0.383], ["O", "8d", 0.0312, 0.3221, 0.4268], ["O", "8d", 0.0602, 0.1286, 0.8682], ["O", "8d", 0.0858, 0.0778, 0.1684], ["O", "8d", 0.1399, 0.4298, 0.9102], ["O", "8d", 0.1668, 0.3616, 0.2122], ["O", "8d", 0.2364, 0.3216, 0.4826]], "relaxed_in": "r²SCAN", "starting_structure": "a calculated one from the Materials Project"}, "ground_state": {"method": "r²SCAN", "program": "our DFT code", "energy_above_hull_meV_per_atom": 0, "magnetic_order": "none"}, "notes_on_the_results": {"notes": ["Charges from +2 to −2 were calculated, in a supercell of 68 atoms whose images lie 9.9 Å apart. There, at one mean-value k-point, away from Γ, VASP relaxed eleven defect structures with PBEsol, and then, with r²SCAN, the best at each charge that the defect held. A relaxation stops, often at its first step in the second functional, once it is predicted to gain under 4 meV more in the first or 8 meV in the second, and that gain is counted. One that runs out of steps may have up to 50 meV left. The size correction (after Kumagai and Oba) uses a static permittivity of 6.7 to 7.3 by axis. Of three sites it is on the one that is lowest at a charge of +2, by 0.35 and 1.24 eV in PBEsol. Its other charges were started only there, and on another site its levels may differ. Of the six sites that O has, only three were calculated.", "VASP then ran HSE06 on four of the defect's structures and on the perfect cell, with the atoms held. Those are the states that were stable in r²SCAN or might become so, and the hybrid hasn't tested any other charge. The valence-band top is the perfect cell's highest level, moved by r²SCAN's step from its k-point to the true top, and the gap of 5.5 eV is HSE06's by our DFT code.", "Its levels in HSE06 aren't settled, since not every run finished soundly.", "Counting from the valence-band top, the study from r²SCAN's energies, in the same gap, has (+2/+1) at 3.47 eV; (+1/0) at 3.88 eV.", "These further numbers aren't settled. By HSE06's own states, at +2, +1 and 0, (+2/+1) lies 1.93 eV below the conduction-band bottom, and (+1/0) lies 1.65 eV below the conduction-band bottom."]}, "run_times": {"this_property": ["Our DFT code, r²SCAN single point (68 atoms, 8 k-points): 43 s on 4 vCPUs (Intel Xeon 6975P-C).", "Our DFT code, HSE06 single point with band energies (68 atoms, 4 k-points, bands at 4 k-points): 17 min on 32 vCPUs (AMD EPYC).", "Our DFT code, r²SCAN single point with band energies (68 atoms, 3×3×3 k-mesh, bands at 4 k-points): 2.1 min on 4 vCPUs (Intel Xeon Platinum 8259CL).", "Our DFT code, r²SCAN DFPT Γ-point phonons, permittivity and Born charges with their ground state (68 atoms, 8 k-points, further k-points of its own for the field's response): 8.0 min on 16 vCPUs (AMD EPYC).", "pydefect, finite-size charge corrections, 14 runs: 3 to 4 s each on 4 vCPUs, summing to 43 s.", "Its runs, timed or not, include those on the perfect crystal, and the semilocal search for the defect's structures."]}}